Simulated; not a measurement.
{"formula": "ScMn2GeC", "space_group": "Cmcm", "property": "magnetic moments under pressure", "method": {"name": "r²SCAN, from cells of slightly less and more volume with the shape and atoms relaxed, at 0 K", "program": "dft", "known_error": "In our tests of r²SCAN on three strongly magnetic metals, the net moment's fall with pressure was within 12% of the measured one in two of them, but three times too small in YFe₂, and in 29 crystals whose d ln m/d ln V was 1 or more, another meta-GGA found no magnetic order in half, and typically differed by a factor of two in the rest."}, "notes": ["r²SCAN can give V, Cr or Mn moments that are too large, or that the real metal lacks, and may then make it far too soft. In one test, on ten metals in which a third or more of the atoms were of those elements and had at least 1 μB, three bulk moduli were 24 to 43% below the measured ones, and the rest within 18%.", "The remaining notes are on the crystal's structure and ground state.", "r²SCAN can give a metal moments that are too large, or that the real one lacks, and can choose the wrong order."], "structure": {"cell": {"a": 3.294, "b": 11.737, "c": 7.133}, "sites": [["Sc", "4c", 0, 0.4746, 0.25], ["Mn", "8f", 0, 0.1548, 0.0494], ["Ge", "4c", 0, 0.75, 0.25], ["C", "4a", 0, 0, 0]], "relaxed_in": "r²SCAN", "starting_structure": "a calculated one from the Alexandria database"}, "values": {"log_moment_slope_with_log_volume": 1.48, "hydrostatic_bulk_modulus_GPa": 104}, "ground_state": {"method": "r²SCAN", "program": "dft", "energy_above_hull_meV_per_atom": 94, "magnetic_order": "antiferromagnetic"}, "notes_on_the_results": {"notes": ["With 2% less and more volume (steps of 0.02 in ln V), and the shape and atoms relaxed, in the same magnetic order, the pressure changes by +2.20 and −1.94 GPa, which is a bulk modulus of 104 GPa. Each 1% of volume changes a by 0.37%, b by 0.46% and c by 0.17%.", "The integral of the spin density's size, which is 1.27 μB per atom, changes by −2.97% when squeezed and by +2.95% when stretched, so d ln m/d ln V is 1.48."]}, "run_times": {"this_property": ["r²SCAN relaxation in a fixed cell, 8 runs (20 atoms, 300 k-points, spin-polarised): from 18 s (2 steps) to 49 s (5 steps) on 16 vCPUs (AMD EPYC), summing to 4.2 min."]}}